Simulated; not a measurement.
{"formula": "YNi3Ga4", "space_group": "P4/mmm", "property": "optical response and colour of a metal", "method": {"name": "r²SCAN", "program": "dft", "known_error": "In our tests on 21 metals, its reflectance near 633 nm missed the measured one by 4 percentage points in the median, but by 19 to 28 in copper, TiN and AuAl₂, and in an earlier test by 38 in VN."}, "notes": ["The spectrum is that of independent particles, without local fields or spin–orbit coupling. The free electrons' damping isn't calculated, but taken as 0.1 eV. The transitions between bands are smeared by 0.1 eV, and their lifetimes, which would smooth peaks and dips, are left out.", "A reflectance is a flat surface's at normal incidence, and the colour is that of its mirror reflection in daylight. They and ε are means over polarisations. The film is free-standing and has that mean ε, and the sunlight is AM1.5G. The sphere is far smaller than the wavelength, and a value for a range is a mean over photon energy.", "The lowest plasmon is taken as the first energy at which ε₁ rises through zero with an ε₂ under 2, or under 5 if that zero is sharp. The strongest peak of energy loss can lie far higher. Over 8 eV ε₁ often grazes zero, so the plasmon can be many eV wide, and another zero could have counted. Its energy hasn't been tested against measurement."], "values": {"unscreened_plasma_energy_of_free_electrons_eV": 5.8, "least_unscreened_plasma_energy_over_polarisations_eV": 4.58, "polarisation_of_plasmon_and_onset": "across c", "lowest_plasmon_eV": 14.4, "interband_onset_eV": null, "reflectance_percent": {"450 nm": 50, "550 nm": 57, "633 nm": 59, "650 nm": 59}, "permittivity_at_633_nm": {"ε1": -6.5, "ε2": 15}, "interband_ε2": {"0.5 eV": 98, "0.75 eV": 51, "1 eV": 26, "1.25 eV": 18, "1.5 eV": 13, "2 eV": 14, "3 eV": 11, "5 eV": 5.6}, "plasmonic_quality_−ε1/ε2_at_633_nm": 0.44, "colour_CIELAB": {"L*": 80, "a*": 1, "b*": 6, "C*": 6}, "sunlight_absorbed_by_an_opaque_piece_percent": 32, "daylight_through_a_10_nm_film_percent": 31, "width_of_hyperbolic_range_eV": 0.0, "absorption_of_a_small_sphere_in_water_um2_per_um3": {"400 to 700 nm": 20, "700 to 1350 nm": 5.0}, "mean_interband_ε2_from_800_to_2500_nm": 36}, "structure": {"cell": {"a": 3.996, "c": 7.795}, "sites": [["Y", "1a", 0, 0, 0], ["Ni", "1b", 0, 0, 0.5], ["Ni", "2h", 0.5, 0.5, 0.1474], ["Ga", "4i", 0, 0.5, 0.3228]], "relaxed_in": "r²SCAN", "starting_structure": "a calculated one from the Alexandria database"}, "ground_state": {"method": "r²SCAN", "program": "dft", "energy_above_hull_meV_per_atom": 96, "magnetic_order": "none"}, "notes_on_the_results": {"notes": ["The free electrons' plasma energy is 5.80 eV (6.3 across c and 4.6 along c). The plasmon is given for light polarised across c, where the crystal conducts best. With the transitions between bands, the lowest plasmon lies at 14.40 eV, where that polarisation's ε₁ rises through zero and ε₂, with the free electrons' part, is 0.61. By axis, the lowest plasmons are: none under 8 eV across c and 4.99 eV (a zero at 2.58 eV is too damped) along c.", "Up to 8 eV, the mean ε₂ of the transitions between bands has a local peak of 8.5 at 5.6 eV. For light polarised across c, the ε₂ of the transitions between bands is already over 1 at 0.3 eV, the lowest energy that is looked at, so no onset is given. A clear window, in which it stays under 1 just above the plasmon, is looked for only where the plasmon lies under 5 eV.", "At 633 nm, depending on the polarisation, it reflects 57% across c and 65% along c, a contrast of 8 points.", "Between 0.5 and 5 eV, a small sphere of it in water absorbs with its most prominent peak at 4.92 eV, where its cross-section for each volume is 82 μm² per μm³ and ε is −0.77 + 4.6i for the polarisation that absorbs most. The sphere's plasmon needs ε₁ near −3.5 and a small ε₂.", "From 4.99 eV to 5.62 eV, ε₁ is negative for one polarisation and positive for another, and that is the widest of several such stretches. But to count as hyperbolic it has to be larger in size than ε₂ in both, and no such range is 0.05 eV wide. Within that stretch it comes nearest at 5.15 eV, where ε is −1.9 + 6.2i across c and 1.4 + 4.8i along c."]}, "run_times": {"this_property": ["r²SCAN single point with independent-particle optics (8 atoms, 486 k-points, 121 bands, k·p interpolation between the k-points): 1.9 min on 4 vCPUs (Intel Xeon)."]}}